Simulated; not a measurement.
{"material": "amorphous In₈₀Zn₂₀ oxide", "nominal_atomic_percent": {"In": 33.33, "O": 58.33, "Zn": 8.33}, "how_its_cells_were_made": "The learned potential PET-MAD-S 1.6 cooled 6 melts of about 102 atoms (starting temperature 3200 to 3900 K) at 71 to 210 K/ps, with its pressure corrected to DFT's, to 45% of their starting temperature, and then to 300 K in a few ps. VASP, in r²SCAN+rVV10 without spin, then relaxed each glass's atoms and volume at 0 K. Springs kept the hot anions from pairing. So fast a quench leaves more disorder than a real glass has, and the composition may really crystallise or unmix.", "cell": "Number 3 of 6. One cell's values scatter about the glass's.", "atoms_in_the_cell": {"In": 34, "O": 59, "Zn": 8}, "structure": {"method": "A learned potential's quench, last relaxed in r²SCAN+rVV10 by our DFT code.", "cubic_cell_side_angstrom": 10.91, "positions_angstrom": {"In": [[0.56, 6.67, 6.08], [6.78, 7.18, 6.47], [0.34, 3.21, 8.61], [9.18, 4.54, 5.61], [9.02, 4.98, 0.57], [5.01, 8.48, 9.82], [2.61, 10.85, 10.03], [8.56, 1.77, 2.23], [7.25, 10.39, 7.41], [3.67, 7.03, 4.15], [2.18, 8.71, 1.49], [8.15, 2.48, 8.42], [6.1, 5.23, 9.07], [3.88, 3.15, 3.25], [2.1, 6.56, 8.89], [4.95, 1.83, 8.39], [10.5, 9.56, 8.06], [9.61, 5.99, 8.54], [3.23, 3.12, 10.81], [4.28, 5.86, 1.11], [10.19, 1.16, 5.43], [0.02, 1.06, 0.09], [9.85, 7.18, 2.9], [1.29, 5.52, 0.78], [1.3, 9.43, 4.82], [3.9, 8.99, 6.91], [7.42, 9.83, 4.36], [2.07, 3.83, 5.9], [5.12, 0.16, 1.27], [6.71, 4.86, 3.12], [6.8, 8.01, 1.84], [5.27, 4.22, 6.01], [0.41, 3.62, 3.15], [4.45, 10.36, 4.25]], "O": [[9.6, 2.97, 4.36], [9.32, 7.03, 10.5], [6.0, 0.09, 5.58], [8.32, 0.74, 4.01], [2.92, 9.08, 3.41], [3.26, 8.22, 8.71], [2.0, 2.51, 4.09], [6.84, 1.28, 0.96], [10.78, 4.8, 10.09], [4.17, 1.26, 10.68], [7.17, 5.38, 5.16], [3.71, 2.77, 6.78], [1.67, 2.08, 9.83], [5.06, 3.99, 1.65], [0.07, 8.56, 1.74], [0.24, 10.4, 6.39], [9.84, 1.81, 9.4], [1.44, 5.05, 7.59], [3.66, 4.88, 4.68], [6.75, 9.15, 0.05], [2.98, 5.21, 10.37], [9.26, 0.08, 0.95], [7.97, 8.88, 6.09], [5.42, 6.63, 2.77], [6.77, 0.86, 8.99], [8.05, 6.3, 2.08], [5.1, 8.22, 5.26], [0.51, 4.89, 4.9], [5.06, 3.5, 9.71], [8.49, 8.82, 2.9], [1.51, 7.4, 10.76], [5.81, 8.92, 7.95], [0.84, 2.22, 6.73], [5.21, 5.87, 7.29], [7.86, 3.68, 1.82], [8.65, 9.71, 8.94], [9.45, 3.99, 7.64], [3.58, 0.17, 8.18], [3.96, 1.02, 2.86], [10.59, 5.36, 2.08], [10.5, 2.42, 1.66], [5.88, 9.75, 2.79], [6.47, 2.95, 7.18], [7.57, 6.66, 8.43], [2.26, 3.75, 1.7], [2.68, 6.65, 2.19], [5.87, 3.1, 4.25], [9.42, 6.39, 6.42], [1.67, 0.05, 1.13], [0.24, 7.53, 8.13], [5.62, 6.63, 10.64], [0.3, 0.11, 3.75], [8.49, 1.15, 6.68], [10.9, 7.88, 4.48], [7.69, 4.11, 9.99], [3.88, 9.47, 0.37], [0.59, 10.07, 9.81], [2.96, 10.5, 5.69], [2.41, 7.67, 5.84]], "Zn": [[6.42, 3.09, 0.36], [1.88, 0.93, 2.83], [7.89, 8.08, 9.72], [10.72, 8.38, 10.7], [2.42, 1.07, 6.83], [7.0, 1.8, 5.34], [7.81, 10.91, 10.53], [10.03, 10.1, 2.48]]}}, "density": {"method": "The volume that VASP's r²SCAN+rVV10 gave after the learned potential's quench.", "known_error": "It was 4% from the measured density (root mean square) in 45 oxide glasses and dense films.", "g_per_cm3": 6.87}, "thermal_conductivity": {"method": "Calculated by the harmonic theory of Allen and Feldman, in r²SCAN+rVV10 without spin, by our plane-wave PAW DFT code. That relaxed the cell's atoms again at its volume, to 0.003 eV/Å, and found its force constants by perturbation theory, at 500 eV and Γ. They were interpolated to 4×4×4 wavevectors, with the long-ranged forces of the Born charges. A mode's diffusivity sums its couplings to the others by the heat flux, and we gave that sum's delta function a Gaussian's standard deviation of 0.99 meV, which is four spacings of the lower half of the modes. The modes have Bose–Einstein statistics, and the structure is frozen at every temperature. Anharmonicity, the long free paths of sound waves, any electrons' heat and a film's interfaces are left out.", "known_error": "It usually reads low, and it failed its check on films. For about 55 bulk oxide glasses at room temperature, it gave a median 0.8 of the measured value, and 0.65 to 1.1 for eight in ten. About a quarter of those were measured as diffusivities, which we multiplied by our own heat capacities. For 19 oxide and nitride films the median was 0.8 too, but that range was 0.5 to 1.6, and it predicted the changes between one laboratory's films no better than assuming none. In–Zn and In–Ga–Zn oxides read 0.45 to 0.75, and no oxide of Hf or Zr could be checked. Other temperatures are nearly unchecked, and the cold values can be much lower still, as Si₃N₄'s was at 100 K.", "cautions": ["Some of these results are doubtful; see the notes after them."], "at_300_k_w_per_m_k": 0.885, "along_x_y_and_z_at_300_k_w_per_m_k": [0.873, 0.849, 0.932], "by_temperature_w_per_m_k": {"100 K": 0.493, "150 K": 0.653, "200 K": 0.762, "250 K": 0.835, "300 K": 0.885, "400 K": 0.943, "500 K": 0.974, "600 K": 0.991}, "notes_on_the_results": {"cautions": ["In this cell, the Bragg reflections are near or over our limit for a glass, so there may be some crystalline order."]}}, "dielectric_response": {"method": "Perturbation theory in r²SCAN+rVV10 by our DFT code, on a shifted 2×2×2 mesh, with the ions' part from the harmonic modes at Γ. One soft mode can dominate that part in a cell.", "known_error": "These weren't themselves checked against measurements. In 356 oxide cells both constants were a median 2% above those of a method in VASP, whose static constant erred by about 25% against measured oxides. That one was 1.6 to 1.8 times too high for five of nine films with much La or Zr, and only 0.4 to 0.6 of the four highest measured constants, those of Nb₂O₅, SrTa₂O₆, LaLuO₃ and a bismuth borate.", "electronic_dielectric_constant": 4.56, "static_dielectric_constant": 15.1, "mean_born_charges_e": {"In": 3.26, "O": -2.18, "Zn": 2.2}}, "notes_on_the_results": {"remarks": ["1 of the 6 melts showed Bragg peaks at first, and ended amorphous only when cooled again, faster."]}, "run_times": ["r²SCAN+rVV10 relaxation, perturbation theory with a field and Allen–Feldman sums in our DFT code (101 atoms): 768 s on 16 vCPUs (AMD EPYC)."]}